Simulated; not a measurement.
{"formula": "(H3O)LiSO4", "space_group": "Pna2_1", "property": "piezoelectric response", "method": {"name": "r²SCAN, from the Berry phases and stresses of strained cells, the Born charges and the vibrations at Γ, at 0 K", "program": "dft", "known_error": "In our tests of r²SCAN on three crystals like wurtzite, d₃₃ was 2 to 20% from the measured one, and a soft crystal's coefficients, or those whose electrons' and atoms' parts largely cancel, can be much further off."}, "notes": ["The H nuclei's zero-point motion is left out, and can change the response greatly where a hydrogen bond is short or a group of atoms turns easily.", "The coefficients are the independent ones of one domain, in Voigt's notation, with x along a and y in the plane of a and b. e is for a held strain, and d for a free crystal. Both change sign in the inverted crystal.", "The remaining notes are on the crystal's structure and ground state.", "The gap in r²SCAN is typically 20 to 30% too narrow, by our tests."], "caution": "Some of these results are doubtful; see the notes after them.", "structure": {"cell": {"a": 8.425, "b": 8.345, "c": 5.622}, "sites": [["Li", "4a", 0.1989, 0.0825, 0], ["H", "4a", 0.01, 0.1793, 0.4846], ["H", "4a", 0.0926, 0.6471, 0.923], ["H", "4a", 0.1003, 0.3388, 0.3594], ["S", "4a", 0.1891, 0.9361, 0.5024], ["O", "4a", 0.0133, 0.2995, 0.4678], ["O", "4a", 0.0221, 0.9887, 0.5301], ["O", "4a", 0.1984, 0.7753, 0.4032], ["O", "4a", 0.2319, 0.554, 0.8396], ["O", "4a", 0.2322, 0.4427, 0.2392]], "relaxed_in": "r²SCAN", "starting_structure": "a calculated one from the Materials Cloud three-dimensional crystals database, as copied in the data set Massive Atomic Diversity"}, "values": {"largest_longitudinal_e_C_per_m2": 0.13, "largest_longitudinal_d_pC_per_N": 2.3, "largest_shear_d_pC_per_N": 7.5, "size_of_hydrostatic_d_pC_per_N": 4.0, "largest_longitudinal_g_mV_m_per_N": 41.8, "largest_thickness_coupling_k2_percent": null, "largest_shear_thickness_coupling_k2_percent": 1.6, "largest_clamped_film_e31f_C_per_m2": 0.18, "largest_harvesting_figure_GPa": 0.61, "e_C_per_m2": {"e15": 0.12, "e24": -0.01, "e31": -0.13, "e32": -0.16, "e33": -0.13}, "d_pC_per_N": {"d15": 7.5, "d24": -0.9, "d31": -0.8, "d32": -1.5, "d33": -1.7}, "elastic_constants_GPa": {"C11": 60.5, "C12": 35.6, "C13": 19.4, "C22": 62.0, "C23": 25.2, "C33": 43.8, "C44": 16.1, "C55": 16.5, "C66": 19.8}}, "ground_state": {"method": "r²SCAN", "program": "dft", "energy_above_hull_meV_per_atom": 10, "magnetic_order": "none"}, "notes_on_the_results": {"notes": ["The longitudinal e is largest in size along c, at −0.13 C/m². Of that, −0.16 comes from the electrons with the atoms held, and +0.03 from the atoms' shifts.", "The coupling k² of a plate's longitudinal thickness vibration is too unsure to count as a result, since a strain or a vibration is so soft that a small error in its stiffness would change it by more than a quarter. A shear thickness vibration's k² is up to 1.6%, with the normal along a. Its motion is along (x, y, z) = (0.00, 0.00, 1.00), with an e of 0.12 C/m² in size and a stiffness at zero field of 16.5 GPa. The static permittivity along that normal is 6.6.", "In a film that its substrate holds in the plane, the transverse coefficient e₃₁,f, which is the charge on its faces for a stretch in the plane, is up to 0.18 C/m² in size, with the film's normal along (x, y, z) = (0.73, 0.00, 0.68). With that normal, e₃₁,f is −0.18 C/m² for a stretch along (x, y, z) = (−0.68, 0.00, 0.73), against −0.11 for one across that. Of the −0.18, −0.03 comes from the electrons with the atoms held, and −0.15 from the atoms' shifts, to which the vibration at 1095 cm⁻¹ (47% O, 30% S and 23% H, by kinetic energy) gives −0.14. The harvesting figure e₃₁,f²/ε is up to 0.61 GPa, with the normal along (x, y, z) = (0.71, 0.00, 0.70), where the film's relative permittivity is 5.8.", "In size, the largest longitudinal d is 2.3 pC/N, along (x, y, z) = (0.86, 0.00, 0.52). The largest voltage coefficient g of a plate with electrodes on its faces, which is d over the free crystal's permittivity, both along its normal, is 41.8 mV m/N, along (x, y, z) = (0.84, 0.00, 0.54). The largest shear coefficient of any cut is 7.5 pC/N in size, with the field along a, and the shear in a plane that contains the field. The hydrostatic coefficient, which is the polarisation that an equal pressure on all sides gives, is 4.0 pC/N in size. For a field along the polar axis, in whichever sense gives the larger result, the least of the three principal strain coefficients is 0.8 pC/N. That is no further from zero than its error of 0.8 pC/N, so its sign isn't settled.", "Without the outer atoms of its molecular groups or complex anions, the crystal is within 0.2 Å of having an inversion centre. So the effect rests on the orientation that those have here.", "Those oversensitive figures came out as follows: the longitudinal k² 0.8%.", "The lowest vibration at Γ, at 25 cm⁻¹, is too near zero to tell whether the crystal would distort."]}, "run_times": {"this_property": ["r²SCAN DFPT Γ-point phonons, permittivity and Born charges with their ground state (40 atoms, 24 k-points, further k-points of its own for the field's response): 3.0 min on 4 vCPUs (AMD EPYC 9R45).", "r²SCAN single point with Berry-phase polarisation (40 atoms, 45 k-points): 33 s on 4 vCPUs (Intel Xeon).", "r²SCAN single point with Berry-phase polarisation, 6 runs (40 atoms, 45 k-points): 10 to 16 s each on 16 vCPUs (Intel Xeon), summing to 77 s.", "Together these used 35 vCPU-minutes."]}}